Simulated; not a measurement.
{"material": "amorphous SiO₂/largely crystalline HfO₂ with an oxide layer of 75% Eu and 25% Pr", "family": "dipole layers between amorphous silica and largely crystalline hafnia", "design": {"dopant": "Eu", "codopant": "Pr", "share": 25}, "added_cations_1e14_per_cm2": {"Eu": 5.44, "Pr": 1.81}, "method": "Learned potentials made this structure. NEP89 quenched the two films, and PET-MAD relaxed them, and then, with every mass set to 25 u, melted the middle of the stack at 5000 K, held it at 3200 K for 4.5 ps, cooled it to 1400 K in 9 ps and then to 100 K, and relaxed it. r²SCAN in VASP at 420 eV (PAW, Γ point, dipole correction) then relaxed it for up to 12 steps, towards 0.12 eV/Å. Atoms tagged 0 stayed where the potentials put them, and those tagged 2 moved as one body. A threshold shift is the vacuum step of a blank, which is the same stack with a layer of HfO₂, less this stack's. The learned potential is poor for open 4f shells, so it melted Y in place of Eu, and only the DFT relaxation tells the two apart. There Eu is trivalent, with its 4f electrons held in the core, so their levels are left out of the gap. The learned potential is poor for open 4f shells, so it melted La in place of Pr, and only the DFT relaxation tells the two apart. There Pr is trivalent, with its 4f electrons held in the core, so their levels are left out of the gap. Our DFT code has no PAW file of Eu, Gd or Yb with 4f in the core, so VASP calculated these cells. The undoped ones are our DFT code's.", "check_against_measurements": "This method missed its check: for six elements, differences between mean shifts were 0.32 V off, where 0.25 was allowed and predicting no change gives 0.44. That supports a large change's direction, and not its size. The other quantities are unchecked. No measured shift was compared for Eu. No measured shift was compared for Pr.", "limits": "There is no silicon channel, gate metal or fixed charge, and the layer was put at the interface by hand. The potentials have no explicit long-range electrostatics. PET-MAD's energies favour large dipoles more than r²SCAN's do, so it probably exaggerates differences between layers. The slab's free faces can set its gap. The melt's height is fixed by an assumed volume for each oxide, which the added thickness mostly repeats.", "note": "This is one small glass. Its step scatters from glass to glass by 0.6 to 1.2 V, depending on the layer, so only the mean of many is a prediction. A state's shares are of its weight inside VASP's PAW spheres, and another division would give other shares.", "caution": "Some of these results are doubtful; see the notes after them.", "zero_of_the_shifts": "The blank only adds HfO₂ to HfO₂, which should shift nothing, yet its vacuum step lies 0.26 ± 0.05 V from that of the stack with no layer, for an unknown cause. So the zero of these shifts is unsure by about that much, and those from the blank were mostly more negative than the measured ones.", "threshold_shift_of_all_cells_V": {"mean": -0.383, "standard_error": 0.066, "cells": 128, "mean_from_the_stack_with_no_layer": -0.118}, "r2SCAN": {"vacuum_step_hafnia_less_silica_eV": -1.222, "slab_gap_eV": 4.158, "highest_filled_state_shares": {"O": 0.88, "Si": 0.0, "Hf": 0.03, "Eu": 0.08, "Pr": 0.0}, "lowest_empty_state_shares": {"O": 0.14, "Si": 0.0, "Hf": 0.86, "Eu": 0.0, "Pr": 0.0}, "threshold_shift_V": 0.215, "largest_force_left_eV_per_angstrom": 0.108, "dopants": {"Eu": {"effective_coordination_number": 5.4, "oxygen_bond_angstrom": 2.306, "share_of_its_oxygens_on_Si": 0.41, "share_of_its_oxygens_on_Hf": 0.69}, "Pr": {"effective_coordination_number": 6.12, "oxygen_bond_angstrom": 2.46, "share_of_its_oxygens_on_Si": 0.71, "share_of_its_oxygens_on_Hf": 0.43}}, "Si_O_Si_bridges": 40, "oxygens_on_one_Si": 16, "O_O_bonds": 0}, "structure_from_the_learned_potentials": {"cell_angstrom": [10.5, 10.5, 29.0], "elements": "O Si O Si O O O O O O Si O Si O O O O Si O Si O O O Si O O Si O O O O Si Si Si O O Si O Si O O O O O O O Si Si Si O Si O Si Si O Si O O O O Si O Si Si O O O O O O Si O O Hf O O Hf Hf Hf Hf O Hf O O Hf O Hf Hf Hf Hf O Hf O O O Hf O O Hf Hf O O O O O O O O O O O Hf Hf O O O O O Hf O Hf Hf O Hf Hf O O O Hf O O O O O O O Hf O O O O O O O O Eu O O O Eu Pr Pr O O Eu O O O O Eu O O Eu Eu", "tags": "01110011101001001010010001100110000011100011000111010000011110111111101121121222211212222111122112211222212212121121222121121112222112111112121111111111111111111111", "positions_angstrom": [[3.092, 1.121, 7.41], [1.56, 10.118, 10.926], [5.08, 3.193, 10.995], [6.998, 9.185, 10.994], [2.183, 6.984, 5.619], [3.866, 6.94, 7.659], [1.654, 2.257, 9.343], [10.296, 6.493, 10.449], [4.648, 0.835, 13.447], [9.058, 6.115, 8.328], [4.41, 10.08, 12.462], [5.565, 9.463, 7.251], [1.804, 0.98, 8.375], [0.809, 4.603, 8.892], [3.583, 2.873, 5.596], [0.832, 9.074, 6.257], [9.79, 3.375, 10.314], [8.568, 6.41, 6.818], [1.94, 10.187, 9.348], [7.041, 9.083, 7.813], [3.903, 4.361, 7.893], [0.885, 8.706, 11.307], [1.005, 6.893, 7.93], [4.42, 4.039, 6.379], [9.868, 6.897, 5.928], [6.925, 7.745, 11.693], [9.168, 0.743, 11.354], [9.535, 0.22, 5.249], [8.294, 2.97, 7.878], [10.117, 3.736, 13.793], [5.655, 10.039, 11.383], [8.001, 0.454, 5.782], [0.483, 0.132, 5.984], [3.167, 1.306, 5.805], [6.786, 10.088, 5.044], [8.024, 4.979, 6.195], [3.049, 6.361, 11.465], [7.431, 4.019, 10.115], [5.923, 4.475, 10.606], [7.524, 7.674, 7.059], [7.779, 2.079, 5.603], [0.487, 0.898, 7.431], [7.058, 8.969, 9.392], [2.666, 8.331, 16.277], [7.997, 10.326, 7.311], [5.934, 3.531, 6.585], [3.774, 6.914, 6.015], [8.45, 2.911, 9.492], [0.944, 3.493, 10.09], [2.905, 10.331, 11.801], [7.532, 3.424, 6.527], [9.697, 7.06, 12.885], [3.947, 5.738, 8.766], [5.308, 9.598, 5.654], [4.627, 8.132, 5.303], [0.841, 7.464, 6.406], [4.285, 0.281, 5.237], [8.337, 1.409, 10.082], [8.419, 9.821, 11.466], [0.284, 0.626, 11.147], [8.957, 2.576, 14.016], [4.343, 5.45, 5.551], [0.073, 6.024, 8.911], [6.725, 8.284, 15.323], [5.375, 5.594, 9.561], [1.63, 6.482, 12.288], [1.538, 3.815, 11.524], [2.839, 5.794, 9.951], [7.929, 8.104, 16.435], [1.712, 0.873, 5.172], [0.304, 7.309, 11.786], [6.324, 5.219, 12.03], [3.677, 3.143, 21.95], [6.78, 8.338, 18.219], [10.265, 4.827, 20.039], [8.878, 8.389, 23.904], [3.658, 3.222, 16.287], [10.174, 3.138, 23.532], [2.263, 8.39, 22.431], [4.926, 3.138, 23.534], [6.398, 10.138, 22.142], [5.382, 7.051, 12.69], [2.644, 3.249, 18.199], [8.927, 6.638, 21.946], [9.09, 10.168, 19.83], [8.877, 1.391, 23.904], [10.174, 6.638, 23.532], [10.176, 10.137, 23.533], [7.512, 1.388, 22.428], [1.129, 4.862, 18.545], [2.478, 1.454, 20.357], [3.68, 3.111, 19.923], [3.747, 3.274, 14.281], [8.926, 10.137, 21.947], [3.629, 8.391, 23.907], [6.491, 4.954, 18.594], [2.897, 8.388, 20.152], [3.628, 4.895, 23.908], [2.262, 4.892, 22.432], [3.805, 6.497, 19.867], [7.583, 3.245, 18.309], [0.819, 4.889, 23.954], [3.628, 1.392, 23.907], [8.878, 4.89, 23.905], [1.149, 6.64, 22.143], [3.988, 7.635, 11.278], [8.928, 3.139, 21.946], [6.071, 8.388, 23.952], [5.419, 9.748, 18.853], [6.4, 3.138, 22.143], [6.252, 6.934, 14.53], [4.926, 10.138, 23.533], [1.168, 1.403, 17.852], [10.259, 8.52, 19.755], [6.07, 1.388, 23.955], [5.102, 4.563, 17.077], [1.149, 3.139, 22.145], [1.149, 10.14, 22.144], [7.513, 4.888, 22.429], [10.269, 1.252, 19.564], [2.261, 1.39, 22.432], [9.23, 6.647, 19.761], [4.986, 1.649, 16.622], [7.512, 8.389, 22.429], [3.791, 10.334, 19.832], [2.424, 4.902, 20.299], [0.208, 10.234, 17.215], [3.677, 10.14, 21.948], [4.925, 6.638, 23.532], [6.398, 6.638, 22.142], [3.678, 6.641, 21.948], [5.478, 8.508, 16.406], [7.185, 9.622, 14.586], [0.82, 8.389, 23.956], [7.755, 4.858, 20.323], [7.801, 1.374, 20.284], [9.091, 3.079, 19.712], [4.99, 4.715, 19.936], [9.002, 1.695, 15.349], [0.82, 1.388, 23.956], [5.291, 6.912, 18.581], [6.07, 4.887, 23.954], [7.692, 8.394, 20.171], [3.821, 5.534, 12.658], [2.52, 4.96, 15.808], [5.442, 2.818, 13.087], [8.989, 1.547, 12.722], [0.028, 3.219, 18.057], [7.976, 10.185, 18.041], [1.395, 8.412, 18.074], [8.683, 5.09, 12.295], [3.805, 10.272, 15.678], [2.191, 1.7, 16.141], [7.551, 3.384, 13.707], [1.932, 4.363, 13.631], [0.07, 6.515, 18.153], [4.955, 1.636, 19.741], [4.469, 8.807, 13.505], [2.665, 6.379, 18.248], [6.443, 1.316, 18.254], [7.794, 6.477, 18.357], [2.608, 10.43, 18.251], [3.947, 6.59, 16.452], [8.9, 10.155, 15.934]]}, "structure_after_r2SCAN": {"cell_angstrom": [10.5, 10.5, 29.0], "elements": "O Si O Si O O O O O O Si O Si O O O O Si O Si O O O Si O O Si O O O O Si Si Si O O Si O Si O O O O O O O Si Si Si O Si O Si Si O Si O O O O Si O Si Si O O O O O O Si O O Hf O O Hf Hf Hf Hf O Hf O O Hf O Hf Hf Hf Hf O Hf O O O Hf O O Hf Hf O O O O O O O O O O O Hf Hf O O O O O Hf O Hf Hf O Hf Hf O O O Hf O O O O O O O Hf O O O O O O O O Eu O O O Eu Pr Pr O O Eu O O O O Eu O O Eu Eu", "tags": "01110011101001001010010001100110000011100011000111010000011110111111101121121222211212222111122112211222212212121121222121121112222112111112121111111111111111111111", "positions_angstrom": [[3.092, 1.121, 7.41], [1.476, 10.069, 10.86], [5.063, 3.235, 10.872], [6.954, 9.184, 10.991], [2.183, 6.984, 5.619], [3.866, 6.94, 7.659], [1.665, 2.235, 9.365], [10.32, 6.374, 10.442], [4.469, 0.809, 13.37], [9.058, 6.115, 8.328], [4.324, 10.024, 12.396], [5.565, 9.463, 7.251], [1.804, 0.98, 8.375], [0.796, 4.556, 8.793], [3.583, 2.873, 5.596], [0.832, 9.074, 6.257], [9.788, 3.377, 10.285], [8.568, 6.41, 6.818], [1.902, 10.152, 9.298], [7.041, 9.083, 7.813], [3.903, 4.361, 7.893], [0.74, 8.68, 11.199], [1.005, 6.893, 7.93], [4.42, 4.039, 6.379], [9.868, 6.897, 5.928], [6.895, 7.759, 11.72], [9.138, 0.726, 11.389], [9.535, 0.22, 5.249], [8.294, 2.97, 7.878], [10.014, 3.727, 13.75], [5.605, 10.049, 11.354], [8.001, 0.454, 5.782], [0.483, 0.132, 5.984], [3.167, 1.306, 5.805], [6.786, 10.088, 5.044], [8.024, 4.979, 6.195], [3.058, 6.377, 11.428], [7.448, 4.073, 10.084], [5.933, 4.518, 10.564], [7.524, 7.674, 7.059], [7.779, 2.079, 5.603], [0.487, 0.898, 7.431], [7.038, 8.959, 9.39], [2.54, 8.454, 16.061], [7.997, 10.326, 7.311], [5.934, 3.531, 6.585], [3.774, 6.914, 6.015], [8.432, 2.92, 9.492], [0.94, 3.5, 10.039], [2.812, 10.234, 11.748], [7.532, 3.424, 6.527], [9.697, 6.978, 12.858], [3.947, 5.738, 8.766], [5.308, 9.598, 5.654], [4.627, 8.132, 5.303], [0.841, 7.464, 6.406], [4.285, 0.281, 5.237], [8.26, 1.47, 10.189], [8.38, 9.814, 11.446], [0.24, 0.618, 11.095], [8.861, 2.574, 14.001], [4.343, 5.45, 5.551], [0.079, 5.989, 8.879], [6.591, 8.469, 15.193], [5.388, 5.642, 9.529], [1.664, 6.565, 12.268], [1.506, 3.902, 11.457], [2.816, 5.805, 9.923], [7.804, 8.224, 16.28], [1.712, 0.873, 5.172], [0.281, 7.265, 11.746], [6.331, 5.247, 11.99], [3.615, 3.312, 21.746], [6.738, 8.501, 18.083], [10.208, 4.993, 19.88], [8.815, 8.558, 23.7], [3.593, 3.346, 16.19], [10.112, 3.307, 23.329], [2.201, 8.559, 22.228], [4.864, 3.307, 23.33], [6.336, 10.307, 21.938], [5.359, 7.036, 12.674], [2.593, 3.417, 18.065], [8.864, 6.806, 21.743], [9.045, 10.33, 19.643], [8.815, 1.56, 23.7], [10.112, 6.806, 23.328], [10.113, 10.306, 23.329], [7.449, 1.557, 22.225], [1.082, 5.025, 18.392], [2.419, 1.629, 20.125], [3.667, 3.298, 19.744], [3.614, 3.318, 14.196], [8.864, 10.306, 21.743], [3.566, 8.56, 23.704], [6.46, 5.125, 18.425], [2.867, 8.557, 19.953], [3.566, 5.064, 23.705], [2.2, 5.06, 22.229], [3.767, 6.657, 19.669], [7.576, 3.448, 18.143], [0.756, 5.058, 23.751], [3.566, 1.56, 23.703], [8.816, 5.059, 23.701], [1.087, 6.809, 21.94], [4.029, 7.63, 11.221], [8.866, 3.308, 21.742], [6.009, 8.556, 23.749], [5.444, 9.885, 18.811], [6.337, 3.307, 21.94], [6.01, 7.032, 14.602], [4.863, 10.306, 23.33], [1.181, 1.567, 17.854], [10.18, 8.667, 19.631], [6.008, 1.557, 23.751], [5.072, 4.63, 16.956], [1.086, 3.308, 21.941], [1.087, 10.309, 21.94], [7.45, 5.057, 22.225], [10.222, 1.425, 19.468], [2.199, 1.559, 22.229], [9.176, 6.803, 19.597], [4.899, 1.774, 16.372], [7.449, 8.558, 22.226], [3.798, 10.515, 19.647], [2.38, 5.072, 20.125], [0.178, 10.433, 17.195], [3.615, 10.309, 21.745], [4.863, 6.807, 23.329], [6.336, 6.807, 21.938], [3.615, 6.81, 21.745], [5.417, 8.902, 16.289], [7.184, 9.652, 14.305], [0.758, 8.558, 23.753], [7.692, 5.032, 20.147], [7.758, 1.535, 20.088], [9.052, 3.242, 19.549], [4.944, 4.9, 19.752], [8.775, 1.813, 15.406], [0.758, 1.557, 23.753], [5.242, 7.073, 18.357], [6.008, 5.056, 23.751], [7.641, 8.553, 20.007], [3.832, 5.539, 12.606], [2.45, 5.074, 15.74], [5.331, 2.805, 13.003], [9.079, 1.398, 12.85], [0.007, 3.362, 17.948], [7.975, 10.279, 17.856], [1.37, 8.561, 17.964], [8.681, 5.033, 12.193], [3.619, 10.446, 15.534], [2.077, 1.866, 16.056], [7.495, 3.329, 13.52], [1.782, 4.431, 13.626], [0.015, 6.655, 18.007], [4.898, 1.827, 19.448], [4.4, 8.777, 13.454], [2.631, 6.507, 18.081], [6.457, 1.487, 17.939], [7.752, 6.641, 18.197], [2.682, 10.588, 18.029], [3.928, 6.766, 16.208], [8.971, 10.172, 15.71]]}, "notes_on_the_results": {"known_limit": "Where our DFT code holds a lanthanide's 4f shell in the core, it uses pslibrary's PAW files with an added f projector. That projector was set by agreement with VASP, so a repeat in VASP isn't wholly independent. "}, "run_times": ["melt and quench of 2 cells with the learned potential PET-MAD, 64 runs (164 atoms): 2,054 to 5,279 s each on 4 vCPUs (AMD EPYC, Intel Xeon).", "r²SCAN relaxation in VASP, 128 runs (164 atoms): 1,186 to 5,922 s each on 16 vCPUs (AMD EPYC, Intel Xeon).", "HSE06 single point in VASP, 4 runs (164 atoms): 1,214 to 2,394 s each on 16 vCPUs (AMD EPYC)."]}